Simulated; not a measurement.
{"formula": "CsNaAg2Po2", "space_group": "P-3m1", "property": "band gap", "method": {"name": "HSE06, without phonons or spin–orbit coupling, but for the values that name the coupling", "program": "dft", "known_error": "We have no test against measurement on compounds of Po or At, and in our tests on 56 of Tl, Pb or Bi, HSE06 without spin–orbit coupling missed the measured gap by 0.5 eV on average, and was usually too wide."}, "notes": ["The change that spin–orbit coupling makes to the gap is from HSE06 made self-consistent with it.", "In our tests on 16 gaps under 4 eV, HSE06 with the coupling was 0.2 eV narrower than measured on average, and it can be 1 eV narrower in an ionic crystal.", "The remaining notes are on the crystal's structure and ground state.", "Nearly all the compounds of Po from which the hull is built are copies of like elements' compounds, so a missing competing phase is likelier than usual."], "caution": "Some of these results are doubtful; see the notes after them.", "structure": {"cell": {"a": 4.944, "c": 9.112}, "sites": [["Cs", "1a", 0, 0, 0], ["Na", "1b", 0, 0, 0.5], ["Ag", "2d", "1/3", "2/3", 0.3588], ["Po", "2d", "1/3", "2/3", 0.7113]], "relaxed_in": "r²SCAN+rVV10", "starting_structure": "a guess, made by putting other elements into another crystal's structure, with its cell estimated from like compounds, by learned potentials and a fit to DFT's volumes"}, "values": {"band_gap_eV": 0.63, "gap_type": "direct", "valence_top_at": "Γ", "conduction_bottom_at": "Γ", "least_direct_gap_eV": 0.63, "band_gap_with_spin_orbit_eV": 0.0}, "ground_state": {"method": "r²SCAN+rVV10", "program": "dft", "energy_above_hull_meV_per_atom": 15, "band_gap_eV": 0.33, "band_gap_with_spin_orbit_eV": 0.0, "magnetic_order": "none"}, "notes_on_the_results": {"notes": ["With the coupling, any gap is under 0.05 eV."]}, "run_times": {"this_property": ["HSE06 single point with band energies (6 atoms, 108 k-points, bands at 1 k-point): 45 s on 16 vCPUs (Intel Xeon).", "HSE06+SOC single point with band energies (6 atoms, 108 k-points, bands at 1 k-point): 3.5 min on 32 vCPUs (Intel Xeon).", "Together these used 2.0 vCPU-hours."]}}